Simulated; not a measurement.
{"formula": "C15H20O3", "space_group": "P-1", "property": "refractive index and optical absorption", "method": {"name": "r²SCAN+rVV10 by independent particles, moved to HSE06's gap, without excitons, local fields, phonons or spin–orbit coupling", "program": "dft", "known_error": "In our tests on three crystals of molecules or rare-gas atoms the refractive index was 6 to 9% too high, partly because their relaxed cells are denser than the measured ones."}, "notes": ["Local fields, which are strong in a molecule or a molecular ion, would lower the index most along its bonds, and can halve the birefringence, though they hardly changed a carbonate's.", "The onsets rest on HSE06's gap, which is too narrow in such crystals, and leave out excitons, which lower a real edge and so take back much of that error, or reverse it. In our two tests, that gap lay 0.3 and 0.4 eV above the measured edge of absorption.", "Coordinates of k are in the reciprocal axes of the conventional cell.", "The remaining notes are on the crystal's structure and ground state.", "In a crystal of molecules, the gap in r²SCAN+rVV10 was typically 35 to 45% narrower than by G₀W₀ in our tests."], "structure": {"cell": {"a": 5.829, "b": 7.531, "c": 14.903, "alpha": 96.27, "beta": 93.87, "gamma": 111.18}, "sites": [["C", "2i", 0.0141, 0.0063, 0.3171], ["C", "2i", 0.0236, 0.4647, 0.1749], ["C", "2i", 0.0579, 0.1814, 0.7487], ["C", "2i", 0.0678, 0.7954, 0.5599], ["C", "2i", 0.052, 0.6304, 0.1207], ["C", "2i", 0.0706, 0.3467, 0.6943], ["C", "2i", 0.145, 0.9678, 0.6197], ["C", "2i", 0.1292, 0.8212, 0.1829], ["C", "2i", 0.1548, 0.5406, 0.7545], ["C", "2i", 0.1594, 0.3513, 0.4395], ["C", "2i", 0.2448, 0.1544, 0.3187], ["C", "2i", 0.3174, 0.3251, 0.3782], ["C", "2i", 0.3513, 0.2188, 0.0452], ["C", "2i", 0.3624, 0.0656, 0.0989], ["C", "2i", 0.3938, 0.115, 0.6089], ["H", "2i", 0.042, 0.672, 0.8706], ["H", "2i", 0.124, 0.3943, 0.9192], ["H", "2i", 0.1143, 0.6863, 0.3406], ["H", "2i", 0.1649, 0.6537, 0.7131], ["H", "2i", 0.192, 0.7786, 0.5114], ["H", "2i", 0.1906, 0.3478, 0.6413], ["H", "2i", 0.1909, 0.6421, 0.0735], ["H", "2i", 0.2049, 0.484, 0.2096], ["H", "2i", 0.2132, 0.4836, 0.4867], ["H", "2i", 0.1884, 0.1632, 0.9949], ["H", "2i", 0.337, 0.3369, 0.0911], ["H", "2i", 0.306, 0.1209, 0.8242], ["H", "2i", 0.3125, 0.8552, 0.2189], ["H", "2i", 0.341, 0.5739, 0.7883], ["H", "2i", 0.3748, 0.1382, 0.273], ["H", "2i", 0.378, 0.1864, 0.5499], ["H", "2i", 0.4707, 0.224, 0.6683], ["H", "2i", 0.4965, 0.4364, 0.3762], ["H", "2i", 0.5235, 0.0433, 0.5958], ["H", "2i", 0.518, 0.2716, 0.0118], ["O", "2i", 0.1429, 0.9714, 0.1272], ["O", "2i", 0.2973, 0.2308, 0.7975], ["O", "2i", 0.4519, 0.968, 0.8831]], "relaxed_in": "r²SCAN+rVV10", "starting_structure": "a measured one from the Crystallography Open Database"}, "values": {"refractive_index_at_long_wavelengths": 1.7, "electronic_permittivity": 2.88, "refractive_index_at_589_nm": 1.72, "refractive_index_at_589_nm_by_polarisation": {"at 42° from c": 1.61, "at 44° from b": 1.76, "at 40° from a": 1.8}, "birefringence_at_long_wavelengths": 0.163, "birefringence_at_589_nm": 0.184, "abbe_number": 35, "onset_of_direct_absorption_at_1_per_μm_eV": 5.29, "onset_above_band_gap_eV": 0.04, "onset_of_direct_absorption_at_10_per_μm_eV": 5.31, "direct_absorption_at_589_nm_per_μm": 0, "efficiency_of_an_ideal_solar_cell_0.5_μm_thick_by_direct_absorption_percent": 0.0}, "ground_state": {"method": "r²SCAN+rVV10", "program": "dft", "energy_above_hull_meV_per_atom": 124, "magnetic_order": "none"}, "notes_on_the_results": {"notes": ["Every transition is moved up by 0.80 eV, which makes the least direct gap 5.29 eV, as in HSE06. The band gap in HSE06 is 5.25 eV, and without phonons nothing is absorbed between the two.", "The transition across r²SCAN+rVV10's least direct gap, at the zone-boundary point k = (−0.5, 0.5, 0.5), is allowed: its Kane energy 2|p|²/m is 1.27 eV, as a mean over polarisations.", "Some polarisation reaches 1 per μm at 5.29 eV, and at 5.70 eV all of them do, a spread of 0.41 eV. The first polarisation lies at 40° from c and the last at 43° from c, 83° apart.", "Up to 12 eV, the mean ε₂, smoothed by 0.1 eV, has peaks of 4.7 at 5.9 eV, 0.73 at 7.4 eV and 0.81 at 8.0 eV.", "The remaining notes are on the crystal's structure and ground state.", "Its volume ends 9% smaller than in the measured structure from which it began. The calculation leaves out thermal and zero-point expansion."]}, "run_times": {"this_property": ["HSE06 single point with band energies (76 atoms, 12 k-points, bands at 9 k-points): 44 s on 32 vCPUs (Intel Xeon).", "r²SCAN+rVV10 single point with independent-particle optics (76 atoms, 30 k-points, 260 bands, k·p interpolation between the k-points): 42 s on 16 vCPUs (AMD EPYC).", "r²SCAN+rVV10 single point with independent-particle optics (76 atoms, 30 k-points, 1 k-point for the optics, 107 empty bands): 69 s on 16 vCPUs (Intel Xeon).", "Together these used 53 vCPU-minutes."]}}